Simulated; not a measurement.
{"formula": "AgCd2AlTe4", "space_group": "I-42m", "property": "point defect", "of": {"defect": "F on Te's site"}, "method": {"name": "HSE06 supercell at one k-point, with the atoms held where r²SCAN+rVV10 left them after a search in PBEsol, and corrected for its size", "program": "VASP 6.6.1, with our DFT code for the band gap and the permittivities, and pydefect 0.10.1 for the correction", "known_error": "Twenty donors' levels were 0.13 eV from measured ones on average, but the eight deeper than 0.1 eV were 0.3 off and the worst 1.2."}, "notes": ["Charges from +1 to −3 were calculated, in a supercell of 48 atoms whose images lie 11.9 Å apart. There, at one mean-value k-point, away from Γ, VASP relaxed 17 defect structures with PBEsol, and then, with r²SCAN+rVV10, the best at each charge that the defect held. A relaxation stops, often at its first step in the second functional, once it is predicted to gain under 4 meV more in the first or 8 meV in the second, and that gain is counted. One that runs out of steps may have up to 50 meV left. The size correction (after Kumagai and Oba) uses a static permittivity of 9.9 to 10.2 by axis.", "Only the nearest neighbours are listed, so longer bonds may be left out.", "The remaining notes are on the crystal's structure and ground state.", "r²SCAN+rVV10 puts Cu's and Ag's filled d levels too high, so such a compound's gap is typically 0.6 to 1.1 eV too narrow, and can close.", "With spin–orbit coupling a gap in r²SCAN+rVV10 is usually too narrow, so it needn't be nearer the real one than the gap without."], "structure": {"cell": {"a": 6.43, "c": 12.526}, "sites": [["Ag", "2a", 0, 0, 0], ["Cd", "4d", 0, 0.5, 0.25], ["Al", "2b", 0, 0, 0.5], ["Te", "8i", 0.2391, 0.2391, 0.3825]], "relaxed_in": "r²SCAN+rVV10", "starting_structure": "a calculated one, made by putting other elements into a structure from the Materials Project or the Crystallography Open Database and relaxing it with the learned potential PET-OMat"}, "values": {"host_band_gap_eV": 1.82, "stable_charges": [1, -1], "transition_levels": [{"charges": "+1/-1", "above_valence_band_eV": 1.24, "below_conduction_band_eV": 0.58}]}, "ground_state": {"method": "r²SCAN+rVV10", "program": "our DFT code", "energy_above_hull_meV_per_atom": 1, "magnetic_order": "none"}, "notes_on_the_results": {"notes": ["VASP then ran HSE06 on three of the defect's structures and on the perfect cell, with the atoms held. Those are the states that were stable in r²SCAN or might become so, and the hybrid hasn't tested any other charge. The valence-band top is the perfect cell's highest level, moved by r²SCAN's step from its k-point to the true top, and the gap of 1.8 eV is HSE06's by our DFT code. These values leave out spin–orbit coupling, which narrows the ground state's gap by 0.20 eV.", "As the Fermi level rises through the gap, the defect's charge goes from +1 to −1. (+1/−1) lies 1.24 eV above the valence-band top and 0.58 eV below the conduction-band bottom. It takes more than one electron at once (negative U), and there the charge 0 lies 0.49 eV higher.", "Counting from the valence-band top, the study from r²SCAN+rVV10's energies, in the same gap, has (+1/−1) at 0.95 eV.", "At a charge of +1, it has 1 Al at 1.68 Å, where Te had 1 Al at 2.63 Å, 1 Ag at 2.79 Å and 2 Cd at 2.82 Å (of which 1 Ag is now 4.07 Å away and 2 Cd are now 3.57 to 3.74 Å away), and lies 0.9 Å off the site. At a charge of −1, it has 1 Al at 1.70 Å and 2 Cd at 2.72 to 2.91 Å, where Te had 1 Al at 2.63 Å, 1 Ag at 2.79 Å and 2 Cd at 2.82 Å (of which 1 Ag is now 3.57 Å away), and lies 1.3 Å off the site, and 2 Cd atoms have moved 1.4 Å towards the defect's site."]}, "run_times": {"this_property": ["Our DFT code, r²SCAN single point, 2 runs (8 atoms): 5 s (32 k-points) and 8 s (147 k-points) on 4 vCPUs.", "Our DFT code, r²SCAN single point with band energies, 3 runs (8 atoms): from 6 s (32 k-points, bands at 3 k-points) to 9 s (75 k-points, bands at 4 k-points) on 4 vCPUs, summing to 24 s.", "Our DFT code, HSE06 single point with band energies (8 atoms, 75 k-points, bands at 1 k-point): 62 s on 16 vCPUs (AMD EPYC).", "Our DFT code, r²SCAN DFPT Γ-point phonons, permittivity and Born charges with their ground state (8 atoms, 5×5×5 k-mesh, further k-points of its own for the field's response): 63 s on 16 vCPUs (AMD EPYC).", "pydefect, finite-size charge corrections, 20 runs: 2 to 3 s each on 4 vCPUs, summing to 48 s.", "Its runs, timed or not, include those on the perfect crystal, and the semilocal search for the defect's structures."]}}